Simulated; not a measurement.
{"formula": "GaPaCl5", "space_group": "C2/c", "property": "magnetic ground state among collinear orders", "method": {"name": "r²SCAN+rVV10", "program": "dft", "known_error": "On compounds of Ce, Yb and the actinides in our tests, it told rightly whether a magnet has a net moment or is an antiferromagnet in 29 of 41, and gave moments to 30 of 43 that have no magnetic order. Its competing phases and elements may have used any of our builds. Put on one zero, their energies agreed within 0.13 meV per atom in nine of ten, but about one magnetic run in fifty ended in another state."}, "notes": ["The moments are spins alone, and a site's is that within a sphere whose radius is about 0.4 of its atom's shortest bond.", "The values with spin–orbit coupling rest on a further run, with no atom moved and the spins started along c. All the others leave it out.", "Few compounds of Pa have been made, so a missing competing phase is likelier than usual.", "A partly filled 5f shell has several states in r²SCAN, and a calculation can end in one that is up to 0.1 eV per atom above the lowest, with another gap and another ranking of the magnetic orders.", "The moments on protactinium are the spins alone, without the orbital moment, which opposes the spin and is usually as large or larger. The real moments on protactinium, and their order, may be quite different, or they may vanish.", "r²SCAN puts the filled 5f levels of protactinium too high and the empty ones too low, so the real gap may be much wider than r²SCAN's, as it was by 1.5 to 2 eV in our tests of three dioxides.", "With spin–orbit coupling a gap in r²SCAN+rVV10 is usually too narrow, so it needn't be nearer the real one than the gap without."], "caution": "Some of these results are doubtful; see the notes after them.", "structure": {"cell": {"a": 11.48, "b": 7.945, "c": 10.628, "beta": 114.47}, "sites": [["Ga", "4e", 0, 0.4912, 0.25], ["Pa", "4a", 0, 0, 0], ["Cl", "4e", 0, 0.0858, 0.25], ["Cl", "8f", 0.0906, 0.3025, 0.9974], ["Cl", "8f", 0.2281, 0.1213, 0.633]], "relaxed_in": "r²SCAN+rVV10", "starting_structure": "a calculated one from the Alexandria database"}, "values": {"magnetic_order": "antiferromagnetic", "kind_of_order_is_decided_in_this_method": false, "net_moment_μB_per_formula_unit": 0.0, "site_moments_μB": {"Pa": [0.92, -0.92]}, "with_spin_orbit": {"sizes_of_spin_moments_μB": {"Pa": 0.85}}, "without_it_on_the_same_k_points": {"sizes_of_spin_moments_μB": {"Pa": 0.92}}, "list_of_orders": [{"order": "the ground state's order (spins opposed in all of the Pa–Pa pairs at 5.31 Å and none at 6.98 Å)", "energy_meV_per_magnetic_atom": -0.3}, {"order": "spins opposed in all of the Pa–Pa pairs at 5.31 Å and all at 6.98 Å", "energy_meV_per_magnetic_atom": -0.3}, {"order": "spins opposed in half of the Pa–Pa pairs at 5.31 Å and none at 6.98 Å", "energy_meV_per_magnetic_atom": -0.2}, {"order": "spins opposed in half of the Pa–Pa pairs at 5.31 Å and half at 6.98 Å", "energy_meV_per_magnetic_atom": -0.1}, {"order": "parallel spins", "energy_meV_per_magnetic_atom": 0}]}, "ground_state": {"method": "r²SCAN+rVV10", "program": "dft", "energy_above_hull_meV_per_atom": 126}, "notes_on_the_results": {"notes": ["By their coarse meshes of k-points, the list's energies can be several meV off.", "The lowest orders that were compared lie within 1 meV per magnetic atom of each other, so in this method the crystal would order only below about 10 K, if at all, unless other pairs of spins couple more strongly.", "The crystal's relaxation moved far from the starting structure.", "The magnetic order is undecided, since the lowest states are too close to rank with confidence. One of them has a net moment of 1.0 μB per formula unit, and the values are for another. Spins are opposed in all of the Pa–Pa pairs at 5.31 Å and in none at 6.98 Å. The spins form alternating (001) layers, 4.8 Å apart. The pairs that Cl bridges at over 140° are Pa–Cl–Pa at 5.31 Å (151°), all opposed.", "This is the lowest state found from 13 collinear starts. The list's distances and energies, per Pa, are from rougher runs with fewer k-points, on the structure relaxed from parallel spins. With the full k-points, and relaxed only where that promised a gain, this state lies 0.3 meV per Pa below parallel spins. Relaxing this order promised next to no gain, so its structure is the one to which the parallel start relaxed. The gap depends on the order: in r²SCAN+rVV10 and on the same k-points, another state, with a net moment of 1.0 μB per formula unit, has a gap that is 0.13 eV narrower. The list leaves out further states, from −0.1 up."]}}